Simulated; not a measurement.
{"formula": "Na4SnSe4", "space_group": "P-42_1c", "property": "Mössbauer parameters", "of": {"nucleus": "119Sn"}, "method": {"name": "r²SCAN+rVV10", "program": "dft", "known_error": "In our tests its isomer shifts missed 27 measured ones by 0.12 mm/s on average, and its splittings were typically a quarter off, and too large for tin(II)."}, "notes": ["The parameters are for atoms at rest. Velocities are for the γ ray of 23.87 keV. The splitting has the sign of eQVzz, for the excited level's tabulated quadrupole moment Q of −132 mb (Stone, IAEA, INDC(NDS)-0833, 2021).", "The isomer shift is against CaSnO₃ or SnO₂, from the density at the nucleus by a straight line that is fitted to the measured shifts of 27 sites. How well it ranks similar crystals hasn't been tested.", "Spin–orbit coupling is left out, which can move the gradients at and beside Sn. In our tests it moved some heavy elements' by next to nothing, and Bi's in Bi₂Se₃ by over half.", "The remaining notes are on the crystal's structure and ground state.", "The gap in r²SCAN+rVV10 is typically 20 to 30% too narrow, by our tests."], "structure": {"cell": {"a": 8.089, "c": 7.264}, "sites": [["Na", "8e", 0.0917, 0.3042, 0.4713], ["Sn", "2a", 0, 0, 0], ["Se", "8e", 0.0983, 0.7565, 0.8083]], "relaxed_in": "r²SCAN+rVV10", "starting_structure": "a calculated one from the Materials Project"}, "values": {"sites": {"Sn": {"isomer_shift_mm_per_s": 1.48, "quadrupole_splitting_mm_per_s": -0.22, "Vzz_1e21_V_per_m2": 2.66, "asymmetry": 0, "Vzz_axis": "along c"}}}, "ground_state": {"method": "r²SCAN+rVV10", "program": "dft", "energy_above_hull_meV_per_atom": 0, "magnetic_order": "none"}, "notes_on_the_results": {"notes": ["By Löwdin's projections, Sn's valence shell holds 1.23 s and 2.10 p electrons, of which the p orbital along the axis of Vzz holds 0.69 electrons, and the two across it 0.71 each on average. These counts move charge from anions to cations, so they compare only between sites with like neighbours, and to about 0.03 electron. In our tests an imbalance of under 0.2 electron followed the gradient poorly. In a few test crystals an s electron was worth about +3.6 mm/s of shift, and a p electron −0.4."]}, "run_times": {"this_property": ["r²SCAN+rVV10 single point with electric field gradients (18 atoms, 5×5×5 k-mesh): 16 s on 16 vCPUs (AMD EPYC).", "r²SCAN+rVV10 single point (18 atoms, 5×5×5 k-mesh): 20 s on 16 vCPUs (AMD EPYC).", "Together these used 9.6 vCPU-minutes."]}}